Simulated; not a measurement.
{"formula": "CuAmSe2", "space_group": "P3m1", "property": "electric field gradients and quadrupole couplings", "method": {"name": "r²SCAN", "program": "dft", "known_error": "In our tests on 74 crystals, none a known magnet or with a U, 83 quadrupole couplings lay typically 10% from the measured ones, but small ones can be far off, and in four salts with nearly degenerate d orbitals Fe's Mössbauer splittings were mostly 1.6 to 3 times too large."}, "notes": ["The gradients are for atoms at rest. Vzz is the tensor's principal value of largest size. A coupling is the size of eQVzz/h, for the isotope's tabulated quadrupole moment Q (Stone, IAEA, INDC(NDS)-0833, 2021). A site's number counts its element's sites in the structure's order.", "Spin–orbit coupling is left out, which can move the gradients at and beside Am. In our tests it moved some heavy elements' by next to nothing, and Bi's in Bi₂Se₃ by over half.", "The gradients are those of the magnetic state, whose order, uneven filling of the orbitals or slight distortion can give a site a gradient or an asymmetry that the structure's symmetry forbids. Where it makes a site's atoms differ, the largest is given. An NQR line leaves out the hyperfine field of that order, which would split it.", "The remaining notes are on the crystal's structure and ground state.", "Nearly all the compounds of Am from which the hull is built are copies of like elements' compounds, so a missing competing phase is likelier than usual.", "A partly filled 5f shell has several states in r²SCAN, and a calculation can end in one that is up to 0.1 eV per atom above the lowest, with another gap and another ranking of the magnetic orders. In our tests against measurement, r²SCAN bound trivalent americium too weakly, by about 0.8 eV for each Am atom, and tetravalent by 0.4. So it can make americium divalent where it really isn't.", "The ground state's moments on americium are the spins alone, without the orbital moments that spin–orbit coupling brings. In trivalent americium, the usual kind, the orbital moment cancels the spin, so americium may really have no moment.", "r²SCAN puts the filled 5f levels of americium too high and the empty ones too low, which can close a gap, and then makes its magnetic order unreliable.", "r²SCAN can give a metal moments that are too large, or that the real one lacks, and can choose the wrong order."], "caution": "Some of these results are doubtful; see the notes after them.", "values": {"sites": {"Cu": {"Vzz_1e21_V_per_m2": -1.28, "asymmetry": 0.0, "Vzz_axis": "along c (towards a neighbouring Se)", "isotope": "63Cu", "quadrupole_coupling_size_MHz": 6.79, "highest_NQR_line_MHz": 3.39}, "Am": {"Vzz_1e21_V_per_m2": null}, "Se1": {"Vzz_1e21_V_per_m2": 8.69, "asymmetry": 0.0}, "Se2": {"Vzz_1e21_V_per_m2": -9.94, "asymmetry": 0.0}}}, "structure": {"cell": {"a": 4.139, "c": 6.463}, "sites": [["Cu", "1a", 0, 0, 0], ["Am", "1b", "1/3", "2/3", 0.386], ["Se", "1a", 0, 0, 0.6297], ["Se", "1c", "2/3", "1/3", 0.1103]], "relaxed_in": "r²SCAN", "starting_structure": "a guess, made by putting other elements into another crystal's structure, with its cell estimated from like compounds, by learned potentials and a fit to DFT's volumes"}, "ground_state": {"method": "r²SCAN", "program": "dft", "energy_above_hull_meV_per_atom": 50, "magnetic_order": "ferromagnetic"}, "notes_on_the_results": {"notes": ["In 10²¹ V/m², Vzz comes out as +4.77 (asymmetry 0.00) at Am. That isn't given as a value, since the f shell may be partly filled, and this calculation can't be relied on for which of its orbitals are filled.", "By Löwdin's projections, Cu's d orbitals hold 9.76 electrons, and dxy + dx²−y² − (dxz + dyz)/2 − dz² is +0.01, with z along the axis of Vzz. These counts move charge from anions to cations, so they compare only between sites with like neighbours, and to about 0.03 electron. A positive imbalance makes Vzz more positive, but uneven p orbitals, which aren't counted, often outweigh it.", "At Se1 and Se2, a coarser mesh of k-points may change the gradient by up to a quarter, or by 0.04 × 10²¹ V/m² where it is small.", "The remaining notes are on the crystal's structure and ground state.", "Another structure of this formula, one built by analogy with a form of CuNpSe₂, in space group P2_1/c, lies 39 meV per atom below the crystal."]}, "run_times": {"this_property": ["r²SCAN single point with electric field gradients, 2 runs (4 atoms, spin-polarised): 3.7 min (5,200 k-points) and 5.1 min (12,348 k-points) on 16 vCPUs (Intel Xeon).", "r²SCAN single point (4 atoms, 3,072 k-points, spin-polarised): 80 s on 16 vCPUs (Intel Xeon).", "Together these used 2.7 vCPU-hours."]}}